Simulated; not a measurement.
{"formula": "ThICl3", "space_group": "C2/m", "property": "Bader charges", "method": {"name": "r²SCAN+rVV10, with Bader's analysis of the density", "program": "our DFT code", "known_error": "In our tests on over 100 crystals, our DFT code's and VASP's mean charges of an element differed by 0.01 e in the median, and by about 0.3 e at most, in perchlorates, where our DFT code's match a calculation with all the electrons."}, "notes": ["Sites are numbered by element in the order of the structure's list, and are given only where an element's atoms differ by 0.05 e or more.", "A Bader charge is not an oxidation state: in a salt it's usually smaller, and in an alloy it also counts how the atoms share the space.", "Our own script averages the atoms' charges, and gives any maximum of the density on a bond between two like atoms of a non-metal or metalloid to those atoms.", "The values leave out spin–orbit coupling.", "The remaining notes are on the crystal's structure and ground state.", "The gap of a halide in r²SCAN+rVV10 is typically 25 to 35% too narrow, by our tests.", "With spin–orbit coupling a gap in r²SCAN+rVV10 is usually too narrow, so it needn't be nearer the real one than the gap without."], "caution": "The crystal's structure or ground state is in some doubt; see the notes after the results.", "values": {"mean_charges_e": {"Th": 2.52, "I": -0.58, "Cl": -0.65}, "charges_of_unlike_sites_e": {"Cl1": -0.61, "Cl2": -0.67}, "mean_basin_volumes_Å3": {"Th": 20.3, "I": 42.9, "Cl": 29.8}}, "structure": {"cell": {"a": 12.116, "b": 8.543, "c": 6.256, "beta": 109.27}, "sites": [["Th", "4i", 0.205, 0, 0.3977], ["I", "4i", 0.0883, 0, 0.8054], ["Cl", "4i", 0.3754, 0, 0.246], ["Cl", "8j", 0.146, 0.305, 0.2658]], "relaxed_in": "r²SCAN+rVV10", "starting_structure": "a calculated one, made by putting other elements into a structure from the Materials Project or the Crystallography Open Database and relaxing it with the learned potential PET-OMat"}, "ground_state": {"method": "r²SCAN+rVV10", "program": "our DFT code", "energy_above_hull_meV_per_atom": 41, "magnetic_order": "none"}, "notes_on_the_results": {"notes": ["The remaining notes are on the crystal's structure and ground state.", "The crystal's relaxation moved far from the starting structure.", "The crystal's strongest bonds, judged by their lengths, formed layers before its relaxation, and now form a three-dimensional network."]}, "run_times": {"this_property": ["Our DFT code, r²SCAN+rVV10 single point with Bader charges (10 atoms, 126 k-points): 11 s on 16 vCPUs (AMD EPYC)."]}}